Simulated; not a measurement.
{"formula": "Y2RhGeSi", "space_group": "C2/m", "property": "plasma frequency and Fermi velocity", "method": {"name": "r²SCAN", "program": "The DFT code and BoltzTraP2 26.3.1", "known_error": "In our tests on 28 metals, its plasma frequencies missed the measured ones by 13% in the median and were mostly too high, most of all in the magnets Fe and FeSn, at 1.7 and 2.6 times the measured."}, "notes": ["BoltzTraP2 interpolated the bands from 796 irreducible k-points. The sums over the Fermi surface are at 300 K, without spin–orbit coupling. The plasma frequency is Drude's, unscreened. All electrons are taken to have one mean free path λ, which isn't calculated. Correlations that make electrons heavier are left out."], "values": {"plasma_frequency_eV": 2.81, "rms_fermi_velocity_1e5_m_per_s": 3.88, "resistivity_times_mean_free_path_1e-16_ohm_m2": 26.2, "lowest_plasma_frequency_eV": 2.38, "highest_plasma_frequency_eV": 3.35, "resistivity_times_mean_free_path_along_best_axis_1e-16_ohm_m2": 21.2, "resistivity_times_mean_free_path_along_worst_axis_1e-16_ohm_m2": 32.5}, "structure": {"cell": {"a": 10.436, "b": 4.292, "c": 10.202, "beta": 117.36}, "sites": [["Y", "4i", 0.0097, 0, 0.3288], ["Y", "4i", 0.1893, 0, 0.1112], ["Rh", "4i", 0.2758, 0, 0.6623], ["Ge", "4i", 0.3539, 0, 0.4415], ["Si", "4i", 0.489, 0, 0.1146]], "relaxed_in": "r²SCAN", "starting_structure": "a calculated one from the Open Quantum Materials Database"}, "ground_state": {"method": "r²SCAN", "program": "dft", "energy_above_hull_meV_per_atom": 89, "magnetic_order": "none"}, "notes_on_the_results": {"notes": ["The plasma frequency is 3.35 eV along b, 2.60 at 19° from a and 2.38 at 19° from the normal to the ab plane, with a root mean square of 2.81. On their own k-mesh, these sums have 0.41 states per eV and atom at the Fermi level.", "The resistivity times λ is 21.2 × 10⁻¹⁶ Ω m² along b, 27.2 at 4° from [10−1] and 32.5 at 6° from [101], with a harmonic mean of 26.2."]}, "run_times": {"this_property": ["r²SCAN single point with band energies, 5 runs (10 atoms, 240 k-points): from 7 s (bands at 128 k-points) to 21 s (bands at 796 k-points) on 16 vCPUs (AMD EPYC), summing to 70 s.", "BoltzTraP2, band interpolation and Boltzmann transport, 3 runs (10 atoms): from 4 s (7 bands, 282 irreducible k-points) to 6 s (7 bands, 796 irreducible k-points) on 4 vCPUs (AMD EPYC), summing to 15 s.", "Together these used 20 vCPU-minutes."]}}